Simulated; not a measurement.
{"material": "amorphous SiO₂/largely crystalline HfO₂ with an oxide layer of 75% P and 25% La", "family": "dipole layers between amorphous silica and largely crystalline hafnia", "design": {"dopant": "La", "codopant": "P", "share": 75}, "added_cations_1e14_per_cm2": {"La": 1.81, "P": 5.44}, "method": "Learned potentials made this structure. NEP89 quenched the two films, and PET-MAD relaxed them, and then, with every mass set to 25 u, melted the middle of the stack at 5000 K, held it at 3200 K for 4.5 ps, cooled it to 1400 K in 9 ps and then to 100 K, and relaxed it. r²SCAN at 500 eV (PAW, Γ point, dipole correction) then relaxed it for up to 12 steps, towards 0.12 eV/Å. Atoms tagged 0 stayed where the potentials put them, and those tagged 2 moved as one body. The undoped stacks' and crystalline oxides' values were calculated beforehand in the DFT code, with the same PAW files. A threshold shift is the vacuum step of a blank, which is the same stack with a layer of HfO₂, less this stack's. In trials with P alone, no chain of bonds joined the silica to the hafnia in 3 of 16 cells. The shift of such a cell is that of two separate faces with the oxide between them, and not of a bonded gate stack.", "check_against_measurements": "This method missed its check: for six elements, differences between mean shifts were 0.32 V off, where 0.25 was allowed and predicting no change gives 0.44. That supports a large change's direction, and not its size. The other quantities are unchecked. No measured shift was compared for P.", "limits": "There is no silicon channel, gate metal or fixed charge, and the layer was put at the interface by hand. The potentials have no explicit long-range electrostatics. PET-MAD's energies favour large dipoles more than r²SCAN's do, so it probably exaggerates differences between layers. The slab's free faces can set its gap. The melt's height is fixed by an assumed volume for each oxide, which the added thickness mostly repeats.", "note": "This is one small glass. Its step scatters from glass to glass by 0.6 to 1.2 V, depending on the layer, so only the mean of many is a prediction. A state's shares are as the DFT code divides it among the atoms, and another division would give other shares.", "zero_of_the_shifts": "The blank only adds HfO₂ to HfO₂, which should shift nothing, yet its vacuum step lies 0.26 ± 0.05 V from that of the stack with no layer, for an unknown cause. So the zero of these shifts is unsure by about that much, and those from the blank were mostly more negative than the measured ones.", "threshold_shift_of_all_cells_V": {"mean": -0.51, "standard_error": 0.103, "cells": 127, "mean_from_the_stack_with_no_layer": -0.246}, "r2SCAN": {"vacuum_step_hafnia_less_silica_eV": -1.576, "slab_gap_eV": 4.191, "highest_filled_state_shares": {"Si": 0.0, "O": 0.92, "Hf": 0.04, "P": 0.0, "La": 0.03}, "lowest_empty_state_shares": {"Si": 0.0, "O": 0.4, "Hf": 0.6, "P": 0.0, "La": 0.0}, "threshold_shift_V": 0.309, "largest_force_left_eV_per_angstrom": 0.081, "dopants": {"La": {"effective_coordination_number": 5.15, "oxygen_bond_angstrom": 2.433, "share_of_its_oxygens_on_Si": 0.08, "share_of_its_oxygens_on_Hf": 0.33}, "P": {"effective_coordination_number": 3.86, "oxygen_bond_angstrom": 1.536, "share_of_its_oxygens_on_Si": 0.05, "share_of_its_oxygens_on_Hf": 0.48}}, "Si_O_Si_bridges": 47, "oxygens_on_one_Si": 2, "O_O_bonds": 0}, "structure_from_the_learned_potentials": {"cell_angstrom": [10.5, 10.5, 30.0], "elements": "Si O Si O O O O O O Si O O Si O O O Si O O O Si O O O Si O O O O O Si O Si Si Si Si Si Si O O O O O Si Si O O O Si O O Si O Si Si O O Si O Si O O O O Si O O O O O Si O O O O Hf O O O O Hf O O Hf O Hf Hf O O O O O Hf O Hf O Hf O Hf Hf Hf O Hf O Hf O Hf O Hf O O Hf O O Hf O Hf O O O O O O Hf Hf Hf Hf O O O O Hf O O O O O O O O O Hf O O O O P O O O O O P La O O O P P O La O O O O O P O O P", "tags": "11010110011110111000000011111010111100011100100100101001100110111001000112222112122212121111211211121212221122211211221112111221122222221111221211111111111111111111111111", "positions_angstrom": [[8.955, 4.306, 12.166], [8.578, 2.806, 12.794], [9.562, 9.841, 6.419], [10.226, 8.209, 11.735], [8.583, 8.67, 5.811], [0.001, 4.013, 11.765], [1.873, 2.089, 11.969], [3.155, 3.699, 7.974], [9.185, 4.072, 5.714], [3.61, 5.647, 11.417], [2.642, 0.566, 9.762], [0.286, 0.305, 10.843], [7.976, 8.332, 9.514], [2.905, 9.26, 7.707], [3.988, 8.957, 10.244], [5.76, 3.466, 9.723], [2.777, 9.5, 9.315], [1.441, 1.63, 7.41], [7.373, 2.01, 5.894], [2.531, 6.176, 7.424], [7.741, 3.559, 6.345], [5.068, 5.57, 7.704], [2.299, 7.861, 5.484], [6.284, 1.317, 8.165], [1.489, 1.38, 10.561], [1.215, 2.72, 9.656], [9.399, 9.098, 9.406], [5.071, 5.045, 11.772], [7.426, 0.342, 12.498], [8.574, 0.166, 7.436], [6.915, 9.363, 12.026], [7.752, 3.458, 8.001], [3.9, 8.71, 11.87], [6.918, 2.528, 9.059], [6.098, 3.962, 11.24], [7.513, 1.861, 11.962], [7.122, 0.737, 6.909], [2.515, 6.272, 5.807], [0.587, 4.054, 7.43], [2.976, 9.543, 12.862], [6.079, 2.621, 12.174], [3.422, 5.626, 9.813], [2.121, 0.061, 5.506], [1.067, 1.28, 5.841], [8.894, 7.266, 11.942], [4.037, 5.784, 5.33], [10.129, 0.573, 5.507], [1.459, 8.697, 9.816], [3.575, 5.255, 8.258], [0.416, 9.106, 6.931], [7.642, 4.509, 11.205], [7.108, 8.424, 6.51], [9.109, 5.859, 12.724], [5.492, 5.781, 6.144], [1.964, 9.177, 6.381], [6.98, 9.259, 10.407], [5.388, 9.139, 12.495], [1.657, 3.068, 8.146], [7.347, 8.009, 8.07], [1.412, 3.574, 12.435], [8.29, 7.016, 10.428], [6.373, 9.893, 6.351], [3.599, 7.12, 12.031], [2.492, 4.718, 12.108], [0.095, 9.211, 10.494], [0.985, 2.749, 5.132], [1.237, 5.369, 5.258], [7.774, 1.897, 10.321], [6.233, 7.219, 5.878], [6.572, 4.59, 5.818], [0.334, 4.105, 5.829], [7.831, 8.221, 12.719], [9.562, 4.022, 18.879], [2.346, 8.154, 23.048], [0.583, 3.22, 24.863], [4.095, 7.04, 23.334], [5.841, 5.633, 22.849], [0.916, 1.586, 21.093], [4.084, 1.499, 21.184], [7.599, 0.413, 24.8], [5.859, 0.149, 20.788], [4.091, 3.224, 24.861], [0.59, 0.411, 24.805], [4.089, 1.789, 23.336], [9.335, 1.656, 19.662], [0.595, 7.037, 23.341], [9.402, 5.356, 20.753], [7.587, 3.223, 24.859], [7.316, 1.529, 21.043], [7.387, 4.145, 17.374], [9.271, 9.178, 19.191], [2.321, 3.86, 19.207], [9.338, 4.373, 24.436], [2.643, 1.216, 19.017], [5.884, 5.27, 20.791], [2.334, 0.377, 22.851], [9.27, 0.003, 20.739], [2.335, 6.788, 19.289], [7.787, 2.939, 19.187], [2.337, 4.372, 24.436], [2.303, 0.07, 20.81], [5.839, 2.904, 23.041], [0.45, 7.942, 19.264], [4.088, 5.664, 24.802], [0.585, 1.786, 23.334], [4.102, 8.472, 24.863], [7.626, 7.945, 19.466], [0.537, 6.755, 21.122], [5.84, 4.374, 24.43], [7.595, 8.473, 24.861], [5.846, 8.157, 23.039], [4.047, 7.778, 19.429], [0.556, 4.187, 20.946], [9.338, 5.633, 22.855], [2.292, 5.326, 20.751], [5.85, 3.721, 19.386], [9.348, 9.625, 24.432], [9.349, 8.155, 23.047], [4.056, 4.256, 20.988], [5.689, 3.718, 15.474], [7.639, 6.743, 21.21], [0.6, 8.47, 24.868], [9.2, 6.618, 19.173], [4.065, 2.829, 19.469], [0.591, 2.715, 19.367], [7.59, 1.789, 23.33], [5.848, 9.622, 24.431], [7.734, 4.225, 20.837], [4.074, 9.437, 20.562], [5.843, 0.38, 22.849], [7.586, 5.665, 24.808], [7.595, 7.04, 23.335], [4.092, 0.413, 24.804], [2.336, 2.901, 23.051], [9.344, 0.38, 22.844], [2.332, 5.628, 22.853], [0.604, 9.499, 20.928], [4.602, 7.934, 17.459], [4.053, 6.739, 21.224], [0.368, 7.444, 17.404], [0.589, 5.662, 24.813], [2.347, 9.622, 24.436], [7.508, 9.4, 21.029], [9.337, 2.907, 23.042], [1.96, 9.473, 18.759], [1.293, 3.406, 14.068], [1.592, 4.272, 15.344], [7.444, 1.311, 17.88], [2.635, 0.082, 16.607], [5.284, 1.127, 18.979], [4.179, 2.893, 17.312], [7.195, 7.64, 17.316], [6.683, 4.751, 16.171], [4.141, 10.019, 14.82], [0.594, 1.018, 17.872], [4.089, 1.934, 14.91], [7.708, 5.282, 15.23], [5.829, 7.484, 16.625], [6.22, 0.42, 17.922], [6.413, 9.649, 18.838], [9.776, 5.698, 16.787], [5.675, 8.067, 15.257], [5.638, 0.12, 16.597], [5.827, 6.776, 19.432], [1.138, 5.682, 15.135], [0.922, 3.681, 16.563], [1.926, 0.304, 17.89], [3.208, 4.239, 15.45], [5.628, 5.862, 16.589], [4.25, 3.089, 15.832]]}, "structure_after_r2SCAN": {"cell_angstrom": [10.5, 10.5, 30.0], "elements": "Si O Si O O O O O O Si O O Si O O O Si O O O Si O O O Si O O O O O Si O Si Si Si Si Si Si O O O O O Si Si O O O Si O O Si O Si Si O O Si O Si O O O O Si O O O O O Si O O O O Hf O O O O Hf O O Hf O Hf Hf O O O O O Hf O Hf O Hf O Hf Hf Hf O Hf O Hf O Hf O Hf O O Hf O O Hf O Hf O O O O O O Hf Hf Hf Hf O O O O Hf O O O O O O O O O Hf O O O O P O O O O O P La O O O P P O La O O O O O P O O P", "tags": "11010110011110111000000011111010111100011100100100101001100110111001000112222112122212121111211211121212221122211211221112111221122222221111221211111111111111111111111111", "positions_angstrom": [[8.946, 4.389, 12.029], [8.645, 2.9, 12.705], [9.562, 9.841, 6.419], [10.181, 8.254, 11.737], [8.583, 8.67, 5.811], [-0.029, 4.168, 11.513], [1.765, 2.166, 11.985], [3.155, 3.699, 7.974], [9.185, 4.072, 5.714], [3.617, 5.691, 11.404], [2.641, 0.57, 9.8], [0.262, 0.322, 10.831], [7.985, 8.373, 9.498], [2.905, 9.26, 7.707], [4.032, 8.924, 10.133], [5.733, 3.441, 9.712], [2.777, 9.511, 9.306], [1.441, 1.63, 7.41], [7.373, 2.01, 5.894], [2.531, 6.176, 7.424], [7.741, 3.559, 6.345], [5.068, 5.57, 7.704], [2.299, 7.861, 5.484], [6.284, 1.317, 8.165], [1.47, 1.39, 10.575], [1.22, 2.717, 9.65], [9.434, 9.079, 9.363], [5.061, 5.053, 11.756], [7.498, 0.404, 12.487], [8.574, 0.166, 7.436], [6.913, 9.458, 12.001], [7.752, 3.458, 8.001], [3.928, 8.755, 11.763], [6.912, 2.531, 9.05], [6.091, 3.984, 11.206], [7.57, 1.915, 11.935], [7.122, 0.737, 6.909], [2.515, 6.272, 5.807], [0.587, 4.054, 7.43], [2.872, 9.642, 12.564], [6.135, 2.668, 12.171], [3.422, 5.648, 9.804], [2.121, 0.061, 5.506], [1.067, 1.28, 5.841], [8.841, 7.324, 11.936], [4.037, 5.784, 5.33], [10.129, 0.573, 5.507], [1.469, 8.71, 9.835], [3.575, 5.255, 8.258], [0.416, 9.106, 6.931], [7.619, 4.558, 11.097], [7.108, 8.424, 6.51], [9.046, 5.898, 12.69], [5.492, 5.781, 6.144], [1.964, 9.177, 6.381], [7.036, 9.351, 10.382], [5.354, 9.324, 12.372], [1.657, 3.068, 8.146], [7.347, 8.009, 8.07], [1.306, 3.697, 12.318], [8.248, 7.062, 10.429], [6.373, 9.893, 6.351], [3.656, 7.171, 12.012], [2.473, 4.776, 12.084], [0.093, 9.224, 10.486], [0.985, 2.749, 5.132], [1.237, 5.369, 5.258], [7.797, 1.923, 10.295], [6.233, 7.219, 5.878], [6.572, 4.59, 5.818], [0.334, 4.105, 5.829], [7.768, 8.273, 12.712], [9.073, 4.528, 18.53], [1.842, 8.597, 22.711], [0.079, 3.664, 24.526], [3.59, 7.484, 22.997], [5.336, 6.077, 22.512], [0.394, 2.033, 20.74], [3.577, 1.963, 20.856], [7.095, 0.857, 24.462], [5.385, 0.609, 20.455], [3.586, 3.668, 24.524], [0.085, 0.855, 24.468], [3.584, 2.233, 22.999], [8.824, 2.162, 19.32], [0.09, 7.481, 23.004], [8.909, 5.828, 20.416], [7.082, 3.667, 24.522], [6.828, 1.987, 20.728], [6.908, 4.71, 17.061], [8.789, 9.661, 18.859], [1.835, 4.324, 18.898], [8.833, 4.816, 24.099], [2.148, 1.688, 18.671], [5.385, 5.742, 20.457], [1.829, 0.82, 22.514], [8.789, 0.491, 20.392], [1.833, 7.247, 18.961], [7.299, 3.46, 18.837], [1.832, 4.816, 24.099], [1.806, 0.541, 20.469], [5.334, 3.348, 22.704], [-0.048, 8.411, 18.925], [3.583, 6.108, 24.465], [0.08, 2.23, 22.997], [3.597, 8.916, 24.526], [7.143, 8.426, 19.137], [0.036, 7.208, 20.794], [5.336, 4.818, 24.093], [7.09, 8.916, 24.524], [5.341, 8.6, 22.702], [3.53, 8.248, 19.114], [0.048, 4.639, 20.609], [8.834, 6.076, 22.518], [1.791, 5.78, 20.419], [5.35, 4.209, 19.051], [8.844, 10.069, 24.095], [8.844, 8.598, 22.71], [3.565, 4.723, 20.671], [5.219, 4.22, 15.179], [7.148, 7.202, 20.874], [0.095, 8.913, 24.531], [8.712, 7.106, 18.835], [3.577, 3.297, 19.155], [0.085, 3.2, 19.002], [7.086, 2.232, 22.993], [5.343, 10.066, 24.094], [7.239, 4.695, 20.506], [3.592, 9.905, 20.23], [5.338, 0.824, 22.512], [7.082, 6.109, 24.471], [7.09, 7.483, 22.998], [3.587, 0.857, 24.467], [1.832, 3.344, 22.714], [8.839, 0.823, 22.507], [1.827, 6.072, 22.516], [0.116, 9.957, 20.594], [4.123, 8.464, 17.166], [3.543, 7.196, 20.892], [-0.102, 7.921, 17.066], [0.084, 6.105, 24.476], [1.842, 10.066, 24.099], [7.028, 9.86, 20.711], [8.833, 3.351, 22.705], [1.479, 9.937, 18.425], [0.931, 3.668, 13.924], [1.134, 4.674, 15.115], [6.92, 1.884, 17.512], [2.121, 0.567, 16.271], [4.781, 1.59, 18.658], [3.729, 3.336, 17.011], [6.704, 8.121, 17.009], [6.182, 5.285, 15.857], [3.666, 10.491, 14.529], [0.076, 1.452, 17.556], [3.618, 2.446, 14.592], [7.184, 5.825, 14.9], [5.333, 7.982, 16.328], [5.742, 0.938, 17.592], [6.018, 10.186, 18.501], [9.268, 6.202, 16.42], [5.191, 8.56, 14.962], [5.164, 0.608, 16.274], [5.324, 7.273, 19.125], [0.624, 6.038, 14.781], [0.472, 4.149, 16.367], [1.422, 0.772, 17.562], [2.746, 4.742, 15.23], [5.105, 6.369, 16.286], [3.792, 3.577, 15.54]]}, "run_times": ["melt and quench of 2 cells with the learned potential PET-MAD, 64 runs (170 atoms): 2,454 to 5,757 s each on 4 vCPUs (AMD EPYC, Intel Xeon).", "r²SCAN relaxation, 128 runs (170 atoms): 108 to 1,222 s each on 16 vCPUs (AMD EPYC, Intel Xeon).", "HSE06 single point, 4 runs (170 atoms): 408 to 921 s each on 16 vCPUs (AMD EPYC, Intel Xeon)."]}